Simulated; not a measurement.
{"step": "MoCl4* + Si* → MoCl3* + SiCl*", "face": "Mo(111)", "about": "Part of a network of reactions for the thermal atomic layer deposition of Mo on itself. The slab was cut from the crystal at rev-vdW-DF2's lattice (a = 3.149 Å), and is 9.7 Å thick, with its lowest 50% of atoms held. In rev-vdW-DF2 its surface energy is 8% above that of the lowest face that was tried, (110). In rev-vdW-DF2's tests of this slab with Cl, CO and an adatom, a finer k-mesh than the energies' moved an energy of adsorption by up to 0.03 eV (1.5%), a wider cell (where the site was the same) by 0.010 eV (0.6%), and more held layers by 0.06 eV (3.7%), where the percentages are of those energies' mean size.", "method": "Plane-wave PAW DFT in our DFT code. rev-vdW-DF2 made the structures and vibrations, from starts that learned potentials proposed, and r²SCAN+rVV10, optB88-vdW and RPBE are single points on those structures. optB88-vdW is close kin to rev-vdW-DF2, so their agreement shows little, and RPBE has no dispersion, so it binds large fragments too weakly. A star marks what is adsorbed. Each fragment is alone in its cell on a clean face, where a film that grows is crowded and rough. Energies are electronic, with no zero-point energy unless they say so. The slab is Mo84, with its lowest 42 atoms held, in a cell of 1.20 nm² by 25 Å, with a dipole correction. Its k-mesh is 2×2 shifted for structures and 3×3 shifted for energies, which are extrapolated from a Gaussian smearing of 0.2 eV. Each energy had a search for lower electronic states. rev-vdW-DF2's also tested for a magnet, and the other methods have spin only where it found one. Reactants and products are each at their lowest found, and apart, from runs that aren't among those timed here. For a metal complex that any cycle doses, a whole silane, H2, O2, O3 and N2O, that is only among the forms in which it lands from the gas.", "search": "The learned potential PET-MAD began 36 scans and 80 guesses with the bonds half made, and refined the lowest.", "known_errors": ["Against 9 binding energies of H, O and small molecules on Ru, Rh and Ir, derived from measurements, the mean absolute error was 0.33 eV (29% of the mean size) in rev-vdW-DF2, 0.49 (43%) in r²SCAN+rVV10, 0.33 (29%) in optB88-vdW and 0.29 (25%) in RPBE. In rev-vdW-DF2, all of them were too strong. RPBE's error is mostly that of NH₃ and two alkanes, which it binds too weakly or not at all. In rev-vdW-DF2, 7 differences between them of over 0.2 eV (0.61 on average) were 25% off, and 100% had the right sign. So rev-vdW-DF2 missed our pass mark (0.2 eV and 25%, with differences under 50% off and 85% right in sign). Trends between faces are barely tested. No measured case had a halogen, a precursor or a large ligand, or was on Mo or a compound.", "In all 26 whole reactions that were checked against tabulated enthalpies (of metal halides, carbonyls and RuO₄), all four methods put the way from the gaseous precursor to the film too far uphill, by a mean 1.6 to 1.9 eV a molecule (47% to 57% of the mean size). Their spread doesn't show this error, and how it's shared among the steps is unknown.", "A random 162 steps were searched again on PET-MAD alone, about three times as hard and from another seed. In rev-vdW-DF2 its top was over 0.1 eV lower (about 14% of a typical barrier) in 24, and that much higher in 11. Only 10 of the lower ones were converged saddles that lead to the products, and those were at most 0.5 eV lower.", "As a test of the program alone, VASP made r²SCAN+rVV10 single points on the same structures for 1099 steps of smaller fragments without spin. Its barriers differed from our DFT code's by a mean 0.004 eV (0.6% of their mean size), and by at most 0.03."], "outcome": "Its barrier is unknown, which doesn't show that the step is slow. The search with the potential found no path from these reactants to these products.", "reaction_energy_eV": {"rev-vdW-DF2": -0.81, "r²SCAN+rVV10": -0.79, "optB88-vdW": -0.7, "RPBE": -1.21, "range": "0.51 eV, 58% of their mean size (0.11 eV without RPBE)", "signs": "agree"}, "run_times": ["a search for a fragment's poses with the learned potential PET-MAD (89 atoms): 819 s on 16 vCPUs (Intel Xeon).", "a search for a step's saddles with the learned potential PET-MAD (90 atoms): 861 s on 16 vCPUs (Intel Xeon)."]}